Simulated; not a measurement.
{"formula": "ZnS", "space_group": "P6_3mc", "property": "barrier to an ion's migration", "of": {"ion": "Zn", "charge": 2, "mechanism": "interstitial", "path": "the easiest that leads in all three directions"}, "method": {"name": "r²SCAN in a supercell, on paths from nudged elastic bands in the learned potential PET-MAD", "program": "The DFT code, with UPET 0.3.1 and ASE 3.30 for the paths", "known_error": "For insulators' own interstitials we have compared only four barriers with measurements, and plain r²SCAN was 0.2 to 0.4 eV too low for F in three fluorites, and 0.06 for Ag in AgBr."}, "notes": ["The barrier is the least energy, above the lowest form of one isolated interstitial, at which the hops that were found join into one network in three directions. The energy to make the interstitial, its binding to other defects, and zero-point motion are left out.", "The supercell has 108 atoms and repeats every 11.4 Å, with the crystal's lattice held. The interstitial is made by adding Zn²⁺, against a uniform background charge, so no polaron goes with it.", "The potential's own figures, the hops' lengths and the size corrections come from structures that the learned potential PET-MAD relaxed and DFT didn't. The potential was trained on r²SCAN, and has no notion of charge.", "Each energy has its own size correction, for the strain between the defect and its periodic copies, which the potential finds in a cell of 324 atoms.", "The search follows a limited number of forms and hops, and can miss a lower path.", "Fixed settings of the search for hops, unless a run says otherwise: BFGS relaxes the defect's forms to 0.015 eV/Å or for 150 steps, whichever comes first. Each hop is first relaxed halfway along, in up to 5 of the roomiest ways past the atoms in between. Only hops that may bear on a barrier, and a few more, get a band, by one of those ways. Another way gets one only if its middle lies below that band's top, so a lower way can be missed. A band starts with 5 to 9 images between its ends, and has springs of 1 eV/Å² and the improved tangent. FIRE moves it to 0.3 eV/Å or for 25 steps, and then, with its top image climbing and looser limits for the others, to 0.04 eV/Å or for 80 steps. A band that passes a resting place is split there. A top image that hasn't settled is then moved on its own, by BFGS. A hop is given up if its ends relax to other places, if over 0.12 eV/Å is left on its top image, or if an atom jumps over 2.2 Å between images. In a larger cell BFGS relaxes each form and saddle to 0.01 eV/Å or for 110 steps, with a saddle kept from moving along its band. Any band still running 120 minutes into the search is stopped, and so is any relaxation at 180 minutes.", "Fixed settings of DFT's correction of a hop: it takes up to 10 quasi-Newton steps, which start from the potential's force constants and move no atom over 0.2 Å. They end once the next is predicted to change the energy by under 0.02 eV, or 0.06 after the last that is allowed, and that change is added. A saddle whose first forces reach 0.15 eV/Å (rms) is also tested by a step off it, if any step is left.", "The remaining notes are on the crystal's structure and ground state.", "The gap in r²SCAN is typically 20 to 30% too narrow, by our tests."], "caution": "Some of these results are doubtful; see the notes after them.", "structure": {"cell": {"a": 3.81, "c": 18.689}, "sites": [["Zn", "2a", 0, 0, 0], ["Zn", "2b", "1/3", "2/3", 0.1668], ["Zn", "2b", "1/3", "2/3", 0.8332], ["S", "2a", 0, 0, 0.1251], ["S", "2b", "1/3", "2/3", 0.2916], ["S", "2b", "1/3", "2/3", 0.9581]], "relaxed_in": "r²SCAN", "starting_structure": "a calculated one from the Materials Project"}, "values": {"barrier_in_all_three_directions_eV": 0.76, "hops_calculated_in_DFT": [{"between": "form C and form D", "length_Å": 2.19, "direction": "along ⟨1 −1 0⟩", "saddle_above_the_lowest_form_eV": 0.6}, {"between": "form B and form D", "atoms_move_by_Å": [2.68, 1.82], "saddle_above_the_lowest_form_eV": 0.65}, {"between": "form A and form C", "length_Å": 2.87, "direction": "along c", "saddle_above_the_lowest_form_eV": 0.74}, {"between": "form B and form A", "length_Å": 3.81, "direction": "along ⟨2 −2 1⟩", "saddle_above_the_lowest_form_eV": 0.76}], "energy_above_the_lowest_form_eV": {"form B": 0.0, "form A": 0.01}, "neighbours_of_the_moving_ion": {"at_the_limiting_saddle": "3 S at 2.37 Å and 3 Zn at 2.53 Å", "nearest_other_atom_there": "Zn at 3.01 Å", "nearest_S_there_had_they_not_moved": "2.40 Å"}, "size_correction_in_the_barrier_eV": 0.02, "by_the_learned_potential_alone": {"barrier_in_all_three_directions_eV": 0.82, "energies_along_the_limiting_hop_without_size_correction_eV": [0.0, 0.36, 0.69, 0.81, 0.73, 0.65, 0.7, 0.74, 0.62, 0.28, 0.0], "limiting_hop_bows_by_Å": 1.4}}, "ground_state": {"method": "r²SCAN", "program": "dft", "energy_above_hull_meV_per_atom": 0, "magnetic_order": "none"}, "notes_on_the_results": {"notes": ["As the potential relaxes it, without DFT, the interstitial can rest in several forms. Form A is at (0.33, 0.67, 0.42), with 4 S at 2.33 Å and 6 Zn at 2.87 Å. Form B, which is as low, is at (0.00, 0.00, 0.25), with 4 S at 2.33 Å and 6 Zn at 2.87 Å. Form C, which is 0.41 eV higher, is at (0.67, 0.33, 0.07), with 3 S at 2.42 Å and 6 Zn at 2.69 to 3.00 Å. Form D, which is 0.54 eV higher, is at (0.33, 0.67, 0.07), with 4 S at 2.22 to 2.39 Å and 3 Zn at 2.36 to 2.75 Å.", "For the lowest interstitial, the other form and 2 of the other saddles, DFT's energy is that of a structure which the potential relaxed and DFT didn't, since DFT's forces on it were already small.", "In the potential, and before any correction for the cell's size, the limiting hop has a resting place on the way, 0.16 eV below the saddle.", "On the potential's interstitial and saddle, r²SCAN found forces of 0.07 eV/Å (rms). Relaxing the saddle in r²SCAN moved atoms by up to 0.10 Å. That took 1 step for the saddle.", "Of 40 candidate hops, the potential has a finished band for 30. With no correction for the cell's size, it has the limiting hop's top at 0.81 eV. The lowest hops that this calculation left to the potential are one from form A to form A, of 3.81 Å along a, with its top at 0.74 eV; one from form B to form B, of 3.81 Å along a, at 0.75 eV; one from form B to form C, of 4.01 Å along ⟨2 −2 1⟩, at 0.79 eV. Those with no finished band include one from form C to form D, in which 2 atoms move, by 4.22 and 2.85 Å, whose roughly relaxed middle lies at 0.88 eV.", "The limiting hop has another hump, at 0.74 eV in the potential, which DFT didn't calculate, so the barrier may be higher.", "The easiest path, which crosses the crystal in the ab plane, takes 0.60 eV, by a calculation that rests partly on structures which only the potential relaxed.", "In the supercell the potential has 0.63 eV for the saddle that limits its own easiest path, and on the same structures, with no atom moved, a second potential, PET-OMat, has 0.53 eV."]}, "run_times": {"this_property": ["The learned potential PET-MAD, relaxations and nudged elastic bands for an interstitial's hops, then single points of the smaller cell in PET-OMat (109 atoms, at least 30 paths, minima and saddles relaxed again with 325 atoms): 1.7 h on 16 vCPUs (Intel Xeon).", "The learned potential PET-MAD, finite-difference Hessian to precondition DFT's steps, 6 runs (109 atoms): 83 s to 1.9 min each on 4 vCPUs (Intel Xeon), summing to 9.5 min.", "r²SCAN single point, 8 runs (109 atoms, 1 k-point, charged cell): 15 to 23 s each on 16 vCPUs (AMD EPYC), summing to 2.5 min.", "Together these used 28 vCPU-hours."]}}